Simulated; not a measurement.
{"formula": "AsTe", "space_group": "P-3m1", "property": "relaxed structure and formation energy", "method": {"name": "r²SCAN+rVV10", "program": "dft", "known_error": "On layered crystals in our tests, it missed measured formation enthalpies by 0.08 eV per atom and volumes by 1.9% on average. Its competing phases and elements may have used one too. Put on one zero, their energies agreed within 0.13 meV per atom in nine of ten, but about one magnetic run in fifty ended in another state."}, "notes": ["The values with spin–orbit coupling rest on a further run, with no atom moved. All the others leave it out.", "The hull is built from a list of measured and predicted phases of these elements, in the same method. Most of those were relaxed by a learned potential and then loosely by DFT, which in a few left the potential's cell as it was.", "The states at the Fermi level are averaged over about 0.1 eV.", "A label such as As1 counts that element's sites, in the structure's order.", "The formation energy is relative to grey As and trigonal Te."], "caution": "Some of these results are doubtful; see the notes after them.", "structure": {"cell": {"a": 4.015, "c": 22.981}, "sites": [["As", "2c", 0, 0, 0.1373], ["As", "2d", "1/3", "2/3", 0.2993], ["As", "2d", "1/3", "2/3", 0.5265], ["Te", "2c", 0, 0, 0.369], ["Te", "2d", "1/3", "2/3", 0.0676], ["Te", "2d", "1/3", "2/3", 0.7819]], "relaxed_in": "r²SCAN+rVV10", "before_relaxation": {"source": "a guess, made by putting other elements into another crystal's structure, and relaxing or resizing it with learned potentials", "space_group": "P-3m1", "cell": {"a": 3.98, "c": 24.913}, "sites": [["As", "2c", 0, 0, 0.1353], ["As", "2d", "1/3", "2/3", 0.2873], ["As", "2d", "1/3", "2/3", 0.5248], ["Te", "2c", 0, 0, 0.3531], ["Te", "2d", "1/3", "2/3", 0.0693], ["Te", "2d", "1/3", "2/3", 0.7888]]}}, "values": {"formation_energy_eV_per_atom": 0.031, "energy_above_hull_meV_per_atom": 37, "cohesive_energy_eV_per_atom": 2.75, "band_gap_eV": 0.0, "states_at_fermi_level_per_eV_per_atom": 0.04, "unenhanced_sommerfeld_coefficient_mJ_per_K2_per_mol_of_atoms": 0.1, "density_g_per_cm3": 6.29, "volume_Å3_per_atom": 26.74, "magnetic_order": "none", "formation_energy_with_spin_orbit_eV_per_atom": 0.034, "band_gap_with_spin_orbit_eV": 0.0, "states_at_fermi_level_with_spin_orbit_per_eV_per_atom": 0.03, "dimensions_of_bonding": 2, "is_polar": false, "nearest_neighbours_Å": {"As–As": 2.62, "As–Te": 2.82}, "neighbours": {"As1": "6 Te (3 at 2.82 and 3 at 2.97 Å)", "As2": "6 Te (3 at 2.82 and 3 at 2.98 Å)", "As3": "3 As at 2.62 Å", "Te1": "3 As at 2.82 Å", "Te2": "3 As at 2.82 Å", "Te3": "6 As (3 at 2.97 and 3 at 2.98 Å)"}, "lowest_mixture_of_other_formulas": [{"formula": "As2Te3", "space_group": "C2/m", "share_of_atoms": 0.833, "formation_energy_eV_per_atom": -0.007, "structure_is_from": "the Materials Project"}, {"formula": "As", "share_of_atoms": 0.167}], "energy_above_that_mixture_meV_per_atom": 37}, "notes_on_the_results": {"notes": ["A learned potential took the relaxation's first steps, and DFT finished it. Its relaxation looked for no distortion of lower symmetry, except any that an order of spins or orbitals brings. A separate calculation of its harmonic phonons, in the same method, gave an imaginary mode. That may mean that the crystal would distort at 0 K, but in a metal or a magnet it can also be only an error of that calculation. These values are for the structure as given.", "Through their 3 As, Te1 and Te2 each share edges with 3 Te, and corners with 9 Te (Te–As–Te 91 to 176°). Through its 6 As, Te3 shares edges with 12 Te, and corners with 6 Te (Te–As–Te 176°).", "The strongest bonds, judged by their lengths, form layers, and the shortest contact between those is As–Te at 3.34 Å.", "Another structure of this formula, one built by analogy with a form of AsSe, in space group P2_1/c, made of separate As₄Te₄ molecules, lies 20 meV per atom above the crystal.", "No moments survive from a start with parallel spins.", "It has no gap, as the valence and conduction bands overlap, by at least 0.30 eV.", "With spin–orbit coupling it has no gap, as the valence and conduction bands touch. Without it there is none, as they overlap by at least 0.30 eV."]}, "run_times": {"relaxation_and_ground_state": ["The learned potential PET-MAD, first guess at the structure, which DFT may not use (12 atoms): 14 s on 4 vCPUs (Intel Xeon).", "r²SCAN+rVV10 single point, 2 runs (12 atoms): 12 s (144 k-points, light settings) and 18 s (36 k-points, spin-polarised) on 4 vCPUs (AMD EPYC).", "r²SCAN+rVV10 single point (12 atoms, 144 k-points, spin-polarised, light settings): 7 s on 16 vCPUs (AMD EPYC).", "r²SCAN+rVV10 relaxation, 3 runs (12 atoms): from 7 s (144 k-points, 2 steps) to 22 s (288 k-points, 5 steps) on 16 vCPUs (AMD EPYC), summing to 48 s.", "r²SCAN+rVV10 single point with band energies, 4 runs (12 atoms, 200 k-points): from 10 s (bands at 46 k-points) to 22 s (bands at 331 k-points) on 16 vCPUs (AMD EPYC), summing to 56 s.", "r²SCAN+rVV10 single point with density of states (12 atoms, 98 k-points, 784-point k-mesh for the density of states): 13 s on 16 vCPUs (Intel Xeon).", "r²SCAN+rVV10+SOC single point with density of states (12 atoms, 98 k-points, 784-point k-mesh for the density of states): 3.3 min on 16 vCPUs (AMD EPYC).", "r²SCAN+rVV10+SOC single point with band energies (12 atoms, 98 k-points, bands at 9 k-points): 13 s on 16 vCPUs (AMD EPYC).", "Together these used 93 vCPU-minutes."]}}